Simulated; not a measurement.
{"formula": "(C4H8N10)Cl2·2H2O", "space_group": "P-1", "property": "lattice thermal conductivity", "of": {"temperature_K": 600}, "method": {"name": "the phonons' Boltzmann equation with three-phonon, four-phonon and isotope scattering, and wave-like tunnelling between branches, on forces from r²SCAN+rVV10", "program": "The DFT code, phono3py 4.13 and FourPhonon 1.3, with our own scripts for the force constants", "known_error": "In our tests near 300 K, some in PBEsol, crystals that were too anharmonic for this method or had imaginary modes came out at 0.3 to 4 times the measured value."}, "notes": ["An element's sites are numbered in the order in which the structure lists them.", "Wavevectors q are in the reciprocal axes of the conventional cell.", "The remaining notes are on the crystal's structure and ground state.", "In a crystal of molecules, the gap in r²SCAN+rVV10 was typically 35 to 45% narrower than by G₀W₀ in our tests."], "caution": "Some of these results are doubtful; see the notes after them.", "values": {"conductivity_W_per_m_K": null}, "structure": {"cell": {"a": 5.118, "b": 7.293, "c": 8.325, "alpha": 108.86, "beta": 97.51, "gamma": 93.68}, "sites": [["C", "2i", 0.0184, 0.3233, 0.1395], ["C", "2i", 0.3216, 0.5633, 0.3098], ["H", "2i", 0.0332, 0.9114, 0.3181], ["H", "2i", 0.2016, 0.3057, 0.9209], ["H", "2i", 0.2403, 0.8885, 0.0434], ["H", "2i", 0.2702, 0.1018, 0.6801], ["H", "2i", 0.3107, 0.8252, 0.8316], ["H", "2i", 0.4225, 0.677, 0.4249], ["O", "2i", 0.1252, 0.1818, 0.707], ["N", "2i", 0.0511, 0.5596, 0.5714], ["N", "2i", 0.0923, 0.448, 0.3051], ["N", "2i", 0.1877, 0.8092, 0.915], ["N", "2i", 0.2004, 0.3685, 0.0532], ["N", "2i", 0.3874, 0.5173, 0.1585], ["Cl", "2i", 0.3981, 0.0706, 0.3018]], "relaxed_in": "r²SCAN+rVV10", "starting_structure": "a measured one from the Crystallography Open Database"}, "ground_state": {"method": "r²SCAN+rVV10", "program": "dft", "energy_above_hull_meV_per_atom": 252, "magnetic_order": "none"}, "notes_on_the_results": {"notes": ["The conductivity isn't settled, since the calculation gives its phonons a mean width of 31.3% of their frequencies, counting none as over 100%, which is too wide for the method, whose limit is 8%. That width may be the method's error, since the crystal has stiff bonds, with phonons up to 3555 cm⁻¹, and where such bonds swing, as in a molecular ion, this method can overstate four-phonon scattering. Without four-phonon scattering, whose calculated rates are unsure once they are so high, the mean width would be 4.6%. The fitted force constants give no imaginary phonon.", "Much of the heat would pass by tunnelling between modes, which this method overestimates in a crystal of weakly bound layers, chains or molecules. The solution itself came to 1.78 W/(m K), as a mean over directions. That and the figures below may be far off, and count as no values. In our tests, crystals that were too anharmonic mostly came out at 0.4 to 0.9 times their measured conductivities, but CuI at 4 times. The force constants were fitted to the forces in 142 randomly displaced supercells, with Born charges found by perturbation theory with r²SCAN.", "By direction, the solution came to 2.01 W/(m K) along a, 1.09 along b and 1.94 along c, and its principal values are 0.83, 2.08 and 2.42. The lowest lies 27° from b. The lowest isn't settled, since much of it is tunnelling between modes, which this method overestimates across weakly bound layers or chains. The middle principal value, 2.08, may be too high, since 84% of it is tunnelling between modes, which this method overestimates across weakly bound chains or molecules.", "The heat capacity is 2.80 MJ/(m³ K). In displacements as large as classical thermal motion's, the cubic forces are 18% of the harmonic ones. The strongest bonds set that figure, which says little of a loosely held atom. Over all the modes, most of which carry little heat, the phonons' widths are on average 31.3% of their frequencies, and would be 4.6% without four-phonon scattering. Four-phonon collisions make 38% of the scattering of those that carry the heat.", "Half of the heat is carried by phonons below 42 cm⁻¹, and nine tenths below 115, in a spectrum that reaches 3555 and whose widest gap runs from 1743 to 2901. Half is carried by free paths of over 3.4 nm, in modes that hold 0.52% of the heat capacity. Half is carried by phonons that are faster than 2.8 km/s, and half by those that live longer than 1.2 ps. These medians follow whichever modes still carry the heat, so more scattering can raise them.", "By frequency, in steps of 25 cm⁻¹ from zero, the shares of the heat are 9, 51, 21, 7, 3, 1, 1, 1 and 1%, with 4% above 225. By branch, counted from the lowest at each wavevector, the first 6 carry 28, 29, 20, 5, 5 and 1%, and the other 84 together 13%.", "These are the 8 modes with the largest shares of the heat on this mesh of 175 wavevectors, each with its number of equivalent wavevectors, its frequency, speed and lifetime, and their joint share: branch 2 at q = (1/7, −1/5, 1/5), ×2, 29 cm⁻¹, 5.5 km/s, 2.2 ps, 5.1%; branch 2 at q = (1/7, −1/5, 0), ×2, 31 cm⁻¹, 4.9 km/s, 2.3 ps, 4.7%; branch 3 at q = (1/7, 0, 0), ×2, 41 cm⁻¹, 4.5 km/s, 2.1 ps, 4.0%; branch 1 at q = (0, 1/5, −1/5), ×2, 26 cm⁻¹, 3.4 km/s, 3.5 ps, 3.7%; branch 3 at q = (0, 1/5, 0), ×2, 42 cm⁻¹, 5.0 km/s, 1.5 ps, 3.5%; branch 3 at q = (0, 0, 1/5), ×2, 51 cm⁻¹, 4.5 km/s, 1.5 ps, 2.4%; branch 3 at q = (0, 1/5, −1/5), ×2, 37 cm⁻¹, 3.5 km/s, 2.2 ps, 2.4%; branch 1 at q = (1/7, −1/5, 0), ×2, 19 cm⁻¹, 2.9 km/s, 3.4 ps, 2.3%. The modes nearest Γ also stand for the longer waves that the mesh misses, so their shares, and those of the lowest frequencies, depend on the mesh. The four-phonon rates are sampled at random, so the lifetime and share of a mode that is scattered mostly that way can be far off.", "It would be 18% higher without four-phonon scattering, the same with one isotope of each element, and the same by relaxation times. Tunnelling between modes gives 81% of it, or 1.4 W/(m K), which is left out of the shares of the heat above. Our own correction for the longest sound waves, which phono3py's mesh samples poorly, gives 4% of the conductivity. In grains of 100 nm, whose walls scatter every phonon, it is 1.76 W/(m K), or 99% as much. That includes 1.4 W/(m K) of tunnelling, which was calculated again with the walls' scattering added to the modes' widths. Of the heat in those grains, tunnelling aside, half is carried below 42 cm⁻¹ and nine tenths below 121, and the lowest three branches carry 75%. Tunnelling isn't calculated again for the mean values without four-phonon scattering and with one isotope of each element, but is held at 1.4 W/(m K).", "By the fitted force constants, the lowest optical mode at Γ is 67 cm⁻¹, with 43% of its kinetic energy on Cl, 23% on N, 19% on O and 10% on C; and the lowest mode of the waves that double the cell, at q = (1/2, 0, 1/2), is 28 cm⁻¹, with 52% of its kinetic energy on N (12% on N5 and 11% on N4), 18% on C (10% on C2) and 16% on Cl. Under 40 cm⁻¹ the fit can be off by tens of cm⁻¹, and can hide a weak instability. A mode can be low because its atoms are heavy, so these shares needn't show which atom is held most loosely.", "At 600 K its phonons are strongly damped. Heat then also shifts their frequencies, which is left out, and can change the value by a third or more. The widths and the four-phonon share may be too high, and the conductivity too low, since the crystal has stiff bonds, with phonons up to 3555 cm⁻¹, and where such bonds swing, as in a molecular ion, this method can overstate four-phonon scattering. Hydrogen's zero-point motion is large, and its effect on the force constants is left out. In our test, r²SCAN gave LiH 1.5 times its measured conductivity, and NaH 3 times a pressed pellet's.", "In its harmonic spectrum, by frozen waves, a mode at Γ or on the zone's boundary is too soft, beside the calculation's noise, to be sure of its frequency or that it's real."]}, "run_times": {"this_property": ["Drawing of randomly displaced supercells: 7 s on 4 vCPUs (AMD EPYC).", "r²SCAN+rVV10 single point, 146 runs: from 6 s (90 atoms, 4 k-points) to 30 s (150 atoms, 6 k-points) on 16 vCPUs, summing to 27 min.", "r²SCAN DFPT permittivity and Born charges with their ground state (30 atoms, 60 k-points, further k-points of its own for the field's response): 19 s on 16 vCPUs (Intel Xeon).", "phono3py and FourPhonon, phonon Boltzmann transport with three-phonon scattering and randomly sampled four-phonon processes, after a fit of force constants to given forces (30 atoms, 175 three-phonon q-points): 23 min on 32 vCPUs (AMD EPYC).", "Together these used 20 vCPU-hours."]}}